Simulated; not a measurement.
{"formula": "Sr2VH6", "space_group": "Fm-3m", "property": "electric field gradients and quadrupole couplings", "method": {"name": "r²SCAN", "program": "dft", "known_error": "In our tests on 74 crystals, none a known magnet or with a U, 83 quadrupole couplings lay typically 10% from the measured ones, but small ones can be far off, and in four salts with nearly degenerate d orbitals Fe's Mössbauer splittings were mostly 1.6 to 3 times too large."}, "notes": ["The gradients are for atoms at rest. Vzz is the tensor's principal value of largest size. A coupling is the size of eQVzz/h, for the isotope's tabulated quadrupole moment Q (Stone, IAEA, INDC(NDS)-0833, 2021).", "The gradients are those of the magnetic state, whose order, uneven filling of the orbitals or slight distortion can give a site a gradient or an asymmetry that the structure's symmetry forbids. Where it makes a site's atoms differ, the largest is given. An NQR line leaves out the hyperfine field of that order, which would split it.", "Our tests had no ²H.", "The remaining notes are on the crystal's structure and ground state.", "r²SCAN can choose the wrong magnetic order, or give one to a crystal that really has none."], "caution": "The crystal's structure or ground state is in some doubt; see the notes after the results.", "structure": {"cell": {"a": 7.684}, "sites": [["Sr", "8c", 0.25, 0.25, 0.25], ["V", "4a", 0, 0, 0], ["H", "24e", 0.2366, 0, 0]], "relaxed_in": "r²SCAN", "starting_structure": "a calculated one from the Alexandria database"}, "values": {"sites": {"Sr": {"Vzz_1e21_V_per_m2": 0.129, "asymmetry": 0.0, "isotope": "87Sr", "quadrupole_coupling_size_MHz": 0.949, "highest_NQR_line_MHz": 0.158}, "V": {"Vzz_1e21_V_per_m2": 0.0}, "H": {"Vzz_1e21_V_per_m2": 0.44, "asymmetry": 0.0, "Vzz_axis": "along ⟨100⟩ (towards a neighbouring V)", "isotope": "2H", "quadrupole_coupling_size_MHz": 0.03, "highest_NQR_line_MHz": 0.023}}}, "ground_state": {"method": "r²SCAN", "program": "dft", "energy_above_hull_meV_per_atom": 0, "magnetic_order": "antiferromagnetic"}, "notes_on_the_results": {"notes": ["Among the atoms of H, Vzz lies along 3 different directions.", "The remaining notes are on the crystal's structure and ground state.", "Without a U, the gap in r²SCAN of a compound with moments on an open d shell can be several times too narrow."]}, "run_times": {"this_property": ["r²SCAN single point with electric field gradients (18 atoms, 216 k-points, spin-polarised): 9 s on 16 vCPUs (Intel Xeon)."]}}